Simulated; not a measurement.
{"formula": "Y2O3", "space_group": "Ia-3", "property": "a dopant's or impurity's charge states, levels and formation energy", "of": {"defect": "Bi on Y's site", "site": ["Y", "8a", 0, 0, 0]}, "series": ["Guests on Y's site in Y2O3 (Ia-3)", "Bi on Y's site in different crystals"], "results": {"r²SCAN": {"method": {"name": "r²SCAN supercell at one k-point, searched from several starting structures in PBEsol, with more supplied afterwards, corrected for its size, and set against HSE06's band edges, with the energies of the states that are stable or nearly so from a larger supercell of 160 atoms", "program": "VASP 6.6.1 for the supercells and the alignment of the band edges, and our DFT code for the host's permittivities, gap in HSE06 and competing phases, with our own scripts for the search, the relaxations and the size correction", "known_error": "As it's run here, against 16 measured levels of s and p elements on a site (12 in Si or Ge), this method was 0.09 eV off on average, or 7% of the gap (34% at worst), where guessing mid-gap is 31% off. That passed our mark. It gave no value for 2 more. The tests of the method as it's run here weren't blind: the calculation, and our rules for which values count, were refined after results on those cases had been seen, though nothing was fitted to them. Formation energies were checked only for 8 interstitial 3d metals in Si, and were 0.43 eV (16%) from measured ones on average, and mostly too low.", "formation_energies": "They are VASP's, all raised by 0.05 eV, which is our DFT code's difference from it on single points at a charge of 0, each with its own elements. That is because VASP's PAW files here are lighter. At a charge of +2 the shifted energy still lies about 0.14 eV above our DFT code's."}, "values": {"host_band_gap_in_HSE06_eV": 5.65, "stable_charges": [2, 0, -2], "further_charges_may_be_stable": true, "transition_levels": [{"charges": "+2/0", "above_valence_band_eV": 1.75, "below_conduction_band_eV": 3.91}, {"charges": "0/-2", "above_valence_band_eV": 4.74, "below_conduction_band_eV": 0.91}], "formation_energy_with_fermi_level_at_valence_band_top_eV": {"+2": -3.1, "+1": -1.32, "0": 0.39, "-1": 5.16, "-2": 9.87}, "formation_energy_with_fermi_level_in_mid_gap_eV": 0.39, "growth_for_these_energies": {"favours_the_defect": "most", "chemical_potentials_from_elements_at_0_K_eV": {"Bi": -1.66, "Y": -8.04}, "in_equilibrium_with": ["solid Y₃Bi₅O₁₂ (structure by analogy)"]}, "capture_of_a_carrier": {"charge_before": 2, "captures": "electron", "zero_phonon_line_eV": 3.87, "relaxation_energy_eV": 1.2, "mean_phonon_energy_meV": 69, "huang_rhys_factor": 17.4, "classical_barrier_to_nonradiative_capture_eV": 1.48, "emission_peak_if_radiative_eV": 2.67, "emission_width_at_300_K_eV": 0.73}}, "bader_charges": {"method": "Bader's partition of r²SCAN's density in our DFT code, on VASP's structures and spins, in units of e. They are usually much smaller than formal charges.", "by_the_cell's_charge": {"+2": {"guest": 2.56, "atom_that_it_replaces": 2.22, "nearest_neighbours": [{"element": "O", "count": 6, "mean_charge": -1.33, "in_the_perfect_crystal": -1.47}]}, "0": {"guest": 1.89, "atom_that_it_replaces": 2.22, "nearest_neighbours": [{"element": "O", "count": 6, "mean_charge": -1.42, "in_the_perfect_crystal": -1.47}]}, "−2": {"guest": 0.72, "atom_that_it_replaces": 2.22, "nearest_neighbours": [{"element": "O", "count": 3, "mean_charge": -1.41, "in_the_perfect_crystal": -1.47}]}, "−4": {"guest": -0.48, "atom_that_it_replaces": 2.22, "nearest_neighbours": [{"element": "O", "count": 2, "mean_charge": -1.41, "in_the_perfect_crystal": -1.47}]}}}, "second_code": {"method": "Our DFT code repeated the stable states in r²SCAN as single points on VASP's structures and spins, with its own PAW files and its own energies of the elements. It then searched each for a lower electronic state, with the spin free and the atoms held. The structures, the band edges, any change in a larger supercell and any hydrogen-like estimate are taken from the first calculation, so those aren't checked.", "levels_above_valence_band": {"(+2/0)": {"VASP_eV": 1.75, "dft_eV": 1.82, "difference_as_percent_of_the_gap": 1.3}, "(0/−2)": {"VASP_eV": 4.74, "dft_eV": 4.72, "difference_as_percent_of_the_gap": -0.3}}, "formation_energy_from_the_elements_in_mid_gap": {"VASP_eV": 6.72, "dft_eV": 6.77, "difference_as_percent": 0.7}, "search_by_charge": {"+2": "It found no state more than 0.05 eV lower.", "0": "It found no state more than 0.05 eV lower.", "−2": "It found no state more than 0.05 eV lower.", "−4": "It found no state more than 0.05 eV lower."}}, "g0w0": {"method": "Our DFT code ran G₀W₀ from r²SCAN, without spin–orbit coupling, on the host's own cell, with a k-mesh of 2×2×2, and on the defect's closed shells, with the supercell's 80 sites and one k-point. A closed shell's quasiparticle gives the level with the atoms held, and our own code corrects that for the cell's size, taking its charge as a point. VASP's energy of the relaxation that follows is added where an electron leaves, and subtracted where one arrives. A level that takes several electrons at once is the mean of its steps. These levels weren't converged in the cell's size or checked against measurements, and a d or f level can depend strongly on the functional from which G₀W₀ starts.", "host's_gap_eV": 6.19, "levels": {"(+2/0)": {"r²SCAN's_level_as_percent_of_HSE06's_gap": 31, "G₀W₀'s_level_above_its_valence_band_eV": 1.89, "as_percent_of_its_gap": 30, "steps": [{"from_charge": 2, "to_charge": 1, "G₀W₀'s_level_with_the_atoms_held_eV": 3.2, "r²SCAN's_relaxation_energy_eV": 1.2}, {"from_charge": 0, "to_charge": 1, "G₀W₀'s_level_with_the_atoms_held_eV": 0.94, "r²SCAN's_relaxation_energy_eV": 0.84, "change_in_a_larger_supercell_eV": -0.01}]}, "(0/−2)": {"r²SCAN's_level_as_percent_of_HSE06's_gap": 84, "G₀W₀'s_level_above_its_valence_band_eV": 5.01, "as_percent_of_its_gap": 81, "steps": [{"from_charge": 0, "to_charge": -1, "G₀W₀'s_level_with_the_atoms_held_eV": 6.04, "r²SCAN's_relaxation_energy_eV": 0.93, "change_in_a_larger_supercell_eV": -0.02}, {"from_charge": -2, "to_charge": -1, "G₀W₀'s_level_with_the_atoms_held_eV": 3.84, "r²SCAN's_relaxation_energy_eV": 1.16, "change_in_a_larger_supercell_eV": -0.07}]}}}}, "HSE06": {"method": {"name": "HSE06 supercell at one k-point, with the atoms relaxed from where r²SCAN left them after a search in PBEsol, and from the structures that were supplied afterwards, and corrected for its size, with r²SCAN's changes of energy in a larger supercell of 160 atoms", "program": "Our DFT code, after the semilocal runs in VASP 6.6.1, with our own scripts for the search, the relaxations and the size correction", "known_error": "As it's run here, against 18 measured levels of s and p elements on a site (13 in Si or Ge), this method was 0.08 eV off on average, or 9% of the gap (36% at worst), and mostly too high, where guessing mid-gap is 32% off. That passed our mark. The tests of the method as it's run here weren't blind: the calculation, and our rules for which values count, were refined after results on those cases had been seen, though nothing was fitted to them."}, "values": {"host_band_gap_eV": 5.65, "stable_charges": null, "transition_levels": [{"charges": "+2/0", "above_valence_band_eV": 1.8, "below_conduction_band_eV": 3.85}, {"charges": "0/-2", "above_valence_band_eV": 4.69, "below_conduction_band_eV": 0.96}, {"charges": "-2/-4", "above_valence_band_eV": null, "below_conduction_band_eV": null}]}}, "DD-RSH-CAM": {"method": {"name": "DD-RSH-CAM supercell at one k-point, with the atoms relaxed from where r²SCAN left them after a search in PBEsol, and from the structures that were supplied afterwards, and corrected for its size, with r²SCAN's changes of energy in a larger supercell of 160 atoms", "program": "Our DFT code, after the semilocal runs in VASP 6.6.1, with our own scripts for the search, the relaxations and the size correction", "known_error": "As it's run here, against 16 measured levels of s and p elements on a site (13 in Si or Ge), this method was 0.10 eV off on average, or 10% of the gap (42% at worst), and mostly too high, where guessing mid-gap is 31% off. That passed our mark. It gave no value for 2 more. The tests of the method as it's run here weren't blind: the calculation, and our rules for which values count, were refined after results on those cases had been seen, though nothing was fitted to them."}, "values": {"host_band_gap_eV": 7.08, "stable_charges": null, "transition_levels": [{"charges": "+2/0", "above_valence_band_eV": 2.92, "below_conduction_band_eV": 4.16}, {"charges": "0/-2", "above_valence_band_eV": 5.67, "below_conduction_band_eV": 1.41}, {"charges": "-2/-4", "above_valence_band_eV": null, "below_conduction_band_eV": null}]}}}, "formation_energy_from_the_elements_in_mid_gap": {"about": "The guest comes from its element at 0 K, and any atom that it replaces returns to its own, so no compound limits their chemical potentials. The Fermi level is in the middle of HSE06's gap, and each method has its own lowest charge there. The elements have r²SCAN's structures and magnetic orders in each method, but for weak moments and moves worth under 0.05 eV, and any change that r²SCAN found in a larger supercell is added in each. Unless it's noted otherwise, the r²SCAN and rev-vdW-DF2 values are VASP's, shifted by our DFT code's difference from it on single points in r²SCAN. The HSE06 value comes from the same code and supercells as its levels, with no dispersion forces. The rev-vdW-DF2 value comes from single points in VASP on r²SCAN's structures and spins, at each charge within 0.5 eV of the lowest in r²SCAN. HSE06's and rev-vdW-DF2's formation energies haven't been checked against measurements. HSE06's value rests on elemental Y, and a hybrid is poorly suited to a metal with partly filled d bands.", "r²SCAN": {"program": "VASP, shifted towards our DFT code", "charge": 0, "energy_eV": 6.77}, "HSE06": {"program": "our DFT code", "charge": 0, "energy_eV": 6.86, "by_charge_with_fermi_level_at_valence_band_top_eV": {"+2": 3.26, "0": 6.86, "−2": 16.24}}, "rev-vdW-DF2": {"program": "VASP, shifted towards our DFT code", "charge": 0, "energy_eV": 6.28}, "agreement": {"on_the_sign": "they agree", "spread_eV": 0.58, "spread_as_percent_of_the_mean_size": 9}}, "explaining_quantities": {"about": "These are for the first supercell, and the charges that came out stable, except those whose energy is only an estimate. Each functional relaxes from the last one's structure, and stops once it's predicted to gain under 8 meV more (16 in r²SCAN, after its first step), so distances may be a few hundredths of an Å off its own minimum, or still the last one's. One k-point can split bonds that should be equal, by as much as 6% for a soft centre in a narrow gap, and so a splitting of that size doesn't show a real distortion. A guest's move off its site may be false too. Orbitals are Kohn–Sham ones at the supercell's one k-point, which misses the band edges, and count from that functional's own valence-band top with no correction for the cell's charge, so they aren't transition levels. The nearest atoms needn't all be bonded.", "host_band_edges_on_r²SCAN's_structure_with_the_mean_potentials_aligned": {"r²SCAN": {"valence_band_top_eV": 0.0, "conduction_band_bottom_eV": 4.67}, "HSE06": {"valence_band_top_eV": -0.74, "conduction_band_bottom_eV": 4.92}}, "host_static_permittivity_in_r²SCAN_principal_values": [12.8, 12.8, 12.8], "r²SCAN": {"moments_and_shares": "within VASP's atomic spheres", "nearest_atoms_of_the_replaced_atom_Å": {"O": [2.28, 2.28, 2.28, 2.28, 2.28, 2.28]}, "by_charge": {"+2": {"nearest_atoms_Å": {"O": [2.14, 2.14, 2.14, 2.14, 2.14, 2.14]}, "guest_off_its_site_Å": 0.01, "largest_move_of_a_host_atom_Å": 0.16, "the_cell's_moment_μB": 0, "highest_filled_orbital": {"eV": -0.12, "percent_on_the_guest": 0}, "lowest_empty_orbital": {"eV": 1.96, "percent_on_the_guest": 28}}, "0": {"no_atom_moved_in_this_functional": true, "nearest_atoms_Å": {"O": [2.37, 2.37, 2.37, 2.37, 2.38, 2.38]}, "guest_off_its_site_Å": 0.0, "largest_move_of_a_host_atom_Å": 0.1, "the_cell's_moment_μB": 0, "highest_filled_orbital": {"eV": 0.76, "percent_on_the_guest": 18}, "lowest_empty_orbital": {"eV": 4.43, "percent_on_the_guest": 45}}, "-2": {"no_atom_moved_in_this_functional": true, "nearest_atoms_Å": {"O": [2.34, 2.34, 2.36, 2.96, 2.96, 2.99]}, "guest_off_its_site_Å": 0.71, "largest_move_of_a_host_atom_Å": 0.36, "the_cell's_moment_μB": 0, "highest_filled_orbital": {"eV": 3.12, "percent_on_the_guest": 53}, "lowest_empty_orbital": {"eV": 5.14, "percent_on_the_guest": 1}}, "-4": {"is_settled": false, "nearest_atoms_Å": {"O": [2.5, 3.22], "Y": [3.07, 3.11, 3.29]}, "guest_off_its_site_Å": 1.01, "largest_move_of_a_host_atom_Å": 0.98, "the_cell's_moment_μB": 0, "highest_filled_orbital": {"eV": 3.35, "percent_on_the_guest": 52}, "lowest_empty_orbital": {"eV": 5.17, "percent_on_the_guest": 4}}}}, "HSE06": {"moments_and_shares": "Hirshfeld's and Voronoi's, in our DFT code", "nearest_atoms_of_the_replaced_atom_Å": {"O": [2.28, 2.28, 2.28, 2.28, 2.28, 2.28]}, "by_charge": {"+2": {"is_settled": false, "nearest_atoms_Å": {"O": [2.11, 2.12, 2.12, 2.12, 2.12, 2.12]}, "guest_off_its_site_Å": 0.0, "largest_move_of_a_host_atom_Å": 0.19, "the_cell's_moment_μB": 0, "highest_filled_orbital": {"eV": -0.13, "percent_on_the_guest": 0}, "lowest_empty_orbital": {"eV": 3.4, "percent_on_the_guest": 23}}, "0": {"is_settled": false, "nearest_atoms_Å": {"O": [2.36, 2.36, 2.36, 2.36, 2.37, 2.37]}, "guest_off_its_site_Å": 0.0, "largest_move_of_a_host_atom_Å": 0.09, "the_cell's_moment_μB": 0, "highest_filled_orbital": {"eV": 1.13, "percent_on_the_guest": 17}, "lowest_empty_orbital": {"eV": 5.54, "percent_on_the_guest": 31}}, "-2": {"is_settled": false, "nearest_atoms_Å": {"O": [2.33, 2.33, 2.34, 3.0, 3.01, 3.02]}, "guest_off_its_site_Å": 0.75, "largest_move_of_a_host_atom_Å": 0.37, "the_cell's_moment_μB": 0, "highest_filled_orbital": {"eV": 3.43, "percent_on_the_guest": 46}, "lowest_empty_orbital": {"eV": 6.16, "percent_on_the_guest": 2}}, "-4": {"is_settled": false, "nearest_atoms_Å": {"O": [2.49, 3.22], "Y": [3.06, 3.11, 3.27]}, "guest_off_its_site_Å": 1.02, "largest_move_of_a_host_atom_Å": 0.95, "the_cell's_moment_μB": 0, "highest_filled_orbital": {"eV": 3.76, "percent_on_the_guest": 47}, "lowest_empty_orbital": {"eV": 6.19, "percent_on_the_guest": 1}}}}, "DD-RSH-CAM": {"moments_and_shares": "Hirshfeld's and Voronoi's, in our DFT code", "nearest_atoms_of_the_replaced_atom_Å": {"O": [2.28, 2.28, 2.28, 2.28, 2.28, 2.28]}, "by_charge": {"+2": {"is_settled": false, "nearest_atoms_Å": {"O": [2.1, 2.1, 2.11, 2.1, 2.11, 2.11]}, "guest_off_its_site_Å": 0.0, "largest_move_of_a_host_atom_Å": 0.2, "the_cell's_moment_μB": 0, "highest_filled_orbital": {"eV": -0.14, "percent_on_the_guest": 0}, "lowest_empty_orbital": {"eV": 5.1, "percent_on_the_guest": 24}}, "0": {"is_settled": false, "nearest_atoms_Å": {"O": [2.35, 2.35, 2.35, 2.35, 2.36, 2.36]}, "guest_off_its_site_Å": 0.0, "largest_move_of_a_host_atom_Å": 0.08, "the_cell's_moment_μB": 0, "highest_filled_orbital": {"eV": 1.55, "percent_on_the_guest": 20}, "lowest_empty_orbital": {"eV": 7.04, "percent_on_the_guest": 30}}, "-2": {"is_settled": false, "nearest_atoms_Å": {"O": [2.31, 2.31, 2.32, 3.07, 3.07, 3.07]}, "guest_off_its_site_Å": 0.77, "largest_move_of_a_host_atom_Å": 0.41, "the_cell's_moment_μB": 0, "highest_filled_orbital": {"eV": 3.91, "percent_on_the_guest": 48}, "lowest_empty_orbital": {"eV": 7.63, "percent_on_the_guest": 1}}, "-4": {"is_settled": false, "nearest_atoms_Å": {"O": [2.38, 2.48, 3.25], "Y": [3.06, 3.1, 3.27]}, "guest_off_its_site_Å": 1.03, "largest_move_of_a_host_atom_Å": 0.96, "the_cell's_moment_μB": 0, "highest_filled_orbital": {"eV": 4.24, "percent_on_the_guest": 49}, "lowest_empty_orbital": {"eV": 7.67, "percent_on_the_guest": 1}}}}}, "structure": {"host": {"relaxed_in": "r²SCAN", "relaxed_by": "our DFT code", "cell": {"a": 10.609}, "sites": [["Y", "8a", 0, 0, 0], ["Y", "24d", 0.2826, 0, 0.25], ["O", "48e", 0.0983, 0.1408, 0.6299]], "starting_structure": "a measured one from the Crystallography Open Database"}, "defect_in_r²SCAN": {"supercell_vectors_Å": [[0.0, 0.0, -10.609], [0.0, 10.609, 0.0], [10.609, 0.0, 0.0]], "the_16_nearest_atoms_from_the_guest_by_charge_Å": {"+2": [["O", 0.93, -1.41, -1.32], ["O", -1.32, 0.93, -1.41], ["O", -1.41, -1.31, 0.93], ["O", 1.32, -0.91, 1.42], ["O", -0.91, 1.42, 1.32], ["O", 1.42, 1.33, -0.91], ["Y", 2.32, 0.01, -2.68], ["Y", 0.02, -2.68, 2.32], ["Y", 2.69, -2.31, 0.0], ["Y", -2.68, 2.32, 0.02], ["Y", -0.01, 2.69, -2.31], ["Y", -2.31, 0.0, 2.69], ["Y", -0.04, -2.67, -3.01], ["Y", -3.01, -0.04, -2.67], ["Y", -2.67, -3.01, -0.04], ["Y", 3.02, 0.04, 2.68]], "0": [["O", 1.41, -1.1, 1.55], ["O", 1.55, 1.41, -1.11], ["O", -1.11, 1.55, 1.41], ["O", 1.11, -1.55, -1.41], ["O", -1.41, 1.11, -1.56], ["O", -1.56, -1.41, 1.11], ["Y", 2.67, -2.33, 0.01], ["Y", 2.33, -0.01, -2.67], ["Y", -2.67, 2.33, -0.01], ["Y", -0.01, -2.67, 2.33], ["Y", 0.01, 2.67, -2.33], ["Y", -2.33, 0.01, 2.67], ["Y", 3.01, 0.0, 2.66], ["Y", 2.66, 3.01, 0.0], ["Y", -3.01, 0.0, -2.66], ["Y", -2.66, -3.01, 0.0]], "-2": [["O", -1.68, 1.24, 1.05], ["O", 1.24, 1.05, -1.68], ["O", 1.07, -1.69, 1.26], ["O", -1.9, 0.88, -2.09], ["O", -2.09, -1.91, 0.89], ["O", 0.9, -2.12, -1.92], ["Y", -0.34, 2.19, 2.55], ["Y", 2.2, 2.55, -0.35], ["Y", 2.56, -0.35, 2.2], ["Y", -2.77, -0.4, 2.27], ["Y", -0.4, 2.27, -2.77], ["Y", 2.27, -2.78, -0.4], ["Y", -3.08, 1.93, -0.47], ["Y", 1.93, -0.48, -3.08], ["O", 0.61, 3.48, 0.99], ["O", 3.48, 0.99, 0.61]], "-4, not settled": [["O", 0.86, 1.39, -1.77], ["O", 0.64, -1.71, 1.71], ["Y", 2.1, -0.18, 2.23], ["Y", 1.74, -2.56, -0.28], ["O", -2.41, 1.7, 1.29], ["Y", 1.74, 2.77, -0.34], ["Y", 1.4, -0.4, -2.95], ["O", 0.68, -2.43, -2.14], ["O", -2.69, -1.79, 0.97], ["O", 3.06, 1.26, 0.65], ["O", -2.44, 1.07, -2.12], ["Y", -0.86, 2.36, 2.56], ["O", 0.51, 0.8, 3.5], ["Y", -1.03, -2.94, 2.01], ["Y", -0.88, 2.42, -2.71], ["O", 0.14, 3.64, 1.01]]}}}, "notes": {"on all the methods": ["Charges from +2 to −4 were calculated, in a supercell of 80 atoms whose images lie 10.6 Å apart. There, at one mean-value k-point, away from Γ, VASP relaxed 65 defect structures with PBEsol, and then, with r²SCAN, the best at each charge that the defect held. A relaxation stops, often at its first step in the second functional, once it is predicted to gain under 4 meV more in the first or 8 meV in the second (16 after its first step), and that gain is counted. One that runs out of steps may have up to 50 meV left. The size correction (after Kumagai and Oba) uses a static permittivity of 12.8. Of the structures in PBEsol, 20 began from random distortions on the reported site, at charges of +2, +1, 0, −1 and −2. Where PBEsol left other forms near the best there, the lowest few were relaxed in r²SCAN too. Last, three in PBEsol began from the best structure of a nearby charge. That stage found no clearly lower state that is counted. After all that, two more structures on the reported site were supplied, since other runs of ours suggested a lower state or a further stable charge. At −3 and −4 there were two from a separate search of ours for the same defect, in r²SCAN and HSE06, whose moves of the atoms were copied from a wider supercell. Each was relaxed in r²SCAN in the first supercell and, if it was sound there, in the larger one, which decides. At −3 and −4 it gave the only state that the defect holds by itself in r²SCAN. This study's search in PBEsol hadn't reached −3 and −4. No such find was supplied at other charges, whose changes in the larger supercell stay as they were. Any other site is compared with this one as it was before those finds. Each of two sites of Y had its own search through the charges. The numbers here are for the site Y1, on which the defect costs least in r²SCAN, to within 0.05 eV, at a charge of 0.", "The levels on the other site are only for information, and are from r²SCAN's energies in the first supercell, counted from HSE06's valence-band top. On Y2 it costs 0.06 eV more in mid-gap, and has (+2/0) at 1.76 eV; (0/−2) at 4.65 eV.", "Only the nearest neighbours are listed, so longer bonds may be left out.", "An element's sites are numbered in the order in which the structure lists them.", "Every value leaves out spin–orbit coupling, which in r²SCAN hardly changes the host's gap.", "The host was relaxed with its symmetry kept. On a coarser k-mesh that both codes took, VASP's gap with the supercell's PAW files differs from our DFT code's in HSE06 by −0.007 eV (−0.1%), and in DD-RSH-CAM by −0.018 eV (−0.3%).", "DD-RSH-CAM's share of exact exchange comes from the electronic permittivity in r²SCAN, and wasn't made self-consistent. Fitted to the screening in the random-phase approximation on r²SCAN's bands, its inverse range is 1.37 Å⁻¹.", "The search can still miss a lower structure. In 91 settled defects of a random sample, twelve further random starting structures at each charge that they held lowered the least energy at some Fermi level by over 0.1 eV in 11, in r²SCAN's first supercell. The median of those falls was 0.4 eV (17% of the gap), and the largest 1.9 eV. Counting unstable charges too, 27 of 424 states fell by over 0.1 eV. This record's values include no such further random structures.", "To scale any error here, 0.1 eV is 1.8% of this crystal's gap in HSE06. The tests and other runs of ours that the methods' notes cite mostly used earlier builds of the programs."], "on r²SCAN": ["Aligned by the mean electrostatic potential, HSE06's valence-band top lies 0.74 eV below r²SCAN's, and its conduction-band bottom 0.24 eV above r²SCAN's, whose gap is 4.67 eV with the supercell's settings. Unless it is said below, a deep level stays put while those edges move, so its depth changes by that edge's shift.", "With r²SCAN, VASP also relaxed the states that are stable or nearly so in a larger supercell, of 160 atoms whose images lie 15.0 Å apart, and corrected them likewise. That changed their energies by +0.01 eV at +2, +0.01 eV at +1, 0.00 eV at 0, −0.02 eV at −1, −0.09 eV at −2, −0.18 eV at −3 and −0.20 eV at −4. The results include those changes, while the structures and the relaxation that follows a capture are the first cell's. Any other charge takes the change of the nearest one that was repeated. Counting from the valence-band top, the first cell alone gave (+2/0) at 1.75 eV; (0/−1) at 4.78 eV; (−1/−2) at 4.79 eV; (−2/−4) at 5.44 eV. Not all of that is settled.", "The level (+2/0) takes more than one electron at once, but there the charge +1 lies 0.04 eV higher, so near that a negative U isn't shown. The level (0/−2) takes more than one electron at once, but there the charge −1 lies 0.02 eV higher, so near that a negative U isn't shown.", "At a charge of +2, it has 6 O at 2.14 Å, where Y had 6 O at 2.28 Å. At a charge of 0, it has 6 O at 2.37 Å, where Y had 6 O at 2.28 Å. At a charge of −2, it has 3 O at 2.35 Å, where Y had 6 O at 2.28 Å (of which 3 O are now 2.96 to 2.99 Å away), and lies 0.7 Å off the site.", "At a charge of +2 the defect can capture an electron from the conduction-band bottom, which frees 3.87 eV. The atoms then move, by 1.6 amu^½ Å in mass-weighted distance, and give 1.20 eV to phonons, so the emission peaks at 2.67 eV. Of that relaxation, 0.33 eV is the correction for the cell's size, mostly for the ions' polarisation beyond it. The motion and its forces are only those within the cell. By the forces that set off that motion, the phonons' mean energy is 69 meV, and so the Huang–Rhys factor is 17. That makes the band 0.68 eV wide at half its height in the cold, and 0.73 eV at 300 K. The two states' parabolas cross 1.5 eV up, which is the classical barrier to capture without light. Any error in HSE06's gap passes into these energies. This capture is at the level (+2/+1), 1.79 eV above the valence-band top and 3.87 eV below the conduction-band bottom. That isn't among the levels above, since the state at a charge of +1 misses being stable by 0.04 eV where it comes nearest. In that state, with one unpaired electron and 90% of the atoms' spin on one Bi and six O, it has 6 O at 2.26 Å, where Y had 6 O at 2.28 Å. Stiff modes rule the phonons' mean energy, so the Huang–Rhys factor is a lower bound. The electron is taken from its band's edge, though by this method it first traps itself in this crystal, by perhaps 0.41 eV, which would lower the zero-phonon line by as much. In our tests of an earlier version of this method in GaN, emission peaks were 0.15 to 0.9 eV too low, or 4 to 26% of its gap.", "Spin–orbit coupling is left out, and could move a level in the 6p shell of Bi by half an eV or more, though hardly one in its 6s shell. The study stops at a charge of −4, though the defect may have room for more electrons. So a level may be missing, and the formation energy too high where the Fermi level is high.", "At a charge of −4, but for the move of the conduction-band bottom to HSE06's, electrons are bound hardly more deeply than in the perfect crystal, if at all, and may lie on the host. So that charge isn't counted. Whether a charge more negative than −2 is stable isn't known, since that turns on an energy that this method can't give.", "These numbers aren't settled, and are only for information. With the Fermi level at the valence-band top, the formation energy came out at 15.36 eV at a charge of −3 and 20.64 eV at −4. Counted from the valence-band top, the runs put the level (−2/−4) at 5.38 eV.", "O₂ is taken as no richer than at 1000 K and 1 bar, and all else is at 0 K. With the Fermi level less than 1.55 eV above the valence-band top, or less than 0.72 eV below the conduction-band bottom, its energy is below zero, so it would form until it had pushed the Fermi level back.", "HSE06 often makes so wide a gap too narrow, by a few tenths of an eV or, in the widest, by over 2 eV, so levels may lie further from one edge or both than is given, and one just inside the true gap may be missed. The edges' error also passes into the formation energies of charged states, and of those with a shallow or localised carrier.", "The chemical potentials rest on energies at 0 K in r²SCAN, by our DFT code, of the elements, the host and any competing phases, each relaxed within its symmetry and searched for lower magnetic states in small cells. Those phases were picked from lists of known and predicted crystals by earlier calculations and learned potentials' estimates, so one may have been missed. Unmeasured cells that seem to be only the host with a little of the guest weren't counted.", "The formation energy depends only on the difference between the two chemical potentials, and other pairs may give the same.", "The potentials depend on a compound of which our lists have no measured structure. If it isn't really so stable, the defect would usually cost less."], "on HSE06": ["Our DFT code then relaxed the perfect cell and seven of the defect's structures in HSE06, on the same lattice. The perfect cell's atoms hardly moved. The valence-band top and the gap of 5.65 eV are HSE06's by our DFT code for the crystal's own cell, whose atoms were relaxed likewise, but on a k-mesh and with its symmetry kept. That hardly changed the gap.", "The study in r²SCAN has these doubts. At a charge of −4, but for the move of the conduction-band bottom to HSE06's, electrons are bound hardly more deeply than in the perfect crystal, if at all, and may lie on the host. So that charge isn't counted. Whether a charge more negative than −2 is stable isn't known, since that turns on an energy that this method can't give. The hybrid started only from what was supplied, and from that study's structures, so a level beside a charge of −4 isn't settled here either.", "At each structure's end our DFT code searched for a lower electronic state, with the net spin free. The atoms were held in that search, so it can miss a state that is lower only once they have moved. For the states that count it found none more than 0.03 eV lower.", "Last, this hybrid relaxed the defect straight from each supplied structure. At −3 and −4 that gave the state that counts, whose gain on relaxing is from there.", "With r²SCAN, VASP also relaxed the states that are stable or nearly so in a larger supercell, of 160 atoms whose images lie 15.0 Å apart, and corrected them likewise. That changed their energies by +0.01 eV at +2, +0.01 eV at +1, 0.00 eV at 0, −0.02 eV at −1, −0.09 eV at −2, −0.18 eV at −3 and −0.20 eV at −4. HSE06 wasn't run in that cell, and its energies at those charges are given the same changes. Any other charge takes the change of the nearest one that was repeated.", "As the Fermi level rises through the gap, the defect's charge seems to go from +2 to 0, then −2, then −4. (+2/0) lies 1.80 eV above the valence-band top and 3.85 eV below the conduction-band bottom. It takes more than one electron at once (negative U), and there the charge +1 lies 0.14 eV higher. (0/−2) lies 4.69 eV above the valence-band top and 0.96 eV below the conduction-band bottom. It takes more than one electron at once, but there the charge −1 lies 0.09 eV higher, so near that a negative U isn't shown. (−2/−4) isn't settled, and came out 5.34 eV above the valence-band top and 0.31 eV below the conduction-band bottom. It takes more than one electron at once (negative U), and there the charge −3 lies 0.15 eV higher.", "Counting from the valence-band top, the study from r²SCAN's energies, in the same gap, has (+2/0) at 1.75 eV; (0/−2) at 4.74 eV; (−2/−4) at 5.38 eV. Not all of that study's levels are settled.", "At a charge of +2, it has 6 O at 2.12 Å, where Y had 6 O at 2.28 Å. At a charge of 0, it has 6 O at 2.36 Å, where Y had 6 O at 2.28 Å. At a charge of −2, it has 3 O at 2.33 Å, where Y had 6 O at 2.28 Å (of which 3 O are now 3.01 Å away), and lies 0.7 Å off the site.", "The defect's own relaxation in HSE06 gained 0.04 eV at +2, 0.01 eV at +1, 0.00 eV at 0, 0.01 eV at −1, 0.02 eV at −2, 0.02 eV at −3 and 0.02 eV at −4.", "The following capture's numbers are only for information, and aren't settled, since one of its two states isn't counted as stable. At a charge of +2 the defect can capture an electron from the conduction-band bottom, which frees 3.71 eV. The atoms then move, by 1.7 amu^½ Å in mass-weighted distance, and give 1.44 eV to phonons, so the emission peaks at 2.27 eV. Of that relaxation, 0.34 eV is the correction for the cell's size, mostly for the ions' polarisation beyond it. The motion and its forces are only those within the cell. By the forces that set off that motion, the phonons' mean energy is 69 meV, and so the Huang–Rhys factor is 21. That makes the band 0.74 eV wide at half its height in the cold, and 0.80 eV at 300 K. The two states' parabolas cross 0.90 eV up, which is the classical barrier to capture without light. Any error in HSE06's gap passes into these energies. This capture is at the level (+2/+1), 1.94 eV above the valence-band top and 3.71 eV below the conduction-band bottom. That isn't among the levels above, since the state at a charge of +1 misses being stable by 0.14 eV where it comes nearest. In that state, with one unpaired electron and 87% of the atoms' spin on one Bi and six O, it has 6 O at 2.25 Å, where Y had 6 O at 2.28 Å.", "Spin–orbit coupling is left out, and could move a level in the 6p shell of Bi by half an eV or more, though hardly one in its 6s shell. The study stops at a charge of −4, though the defect may have room for more electrons. So a level may be missing where the Fermi level is high.", "HSE06 often makes so wide a gap too narrow, by a few tenths of an eV or, in the widest, by over 2 eV, so levels may lie further from one edge or both than is given, and one just inside the true gap may be missed."], "on DD-RSH-CAM": ["Our DFT code then relaxed the perfect cell and seven of the defect's structures in DD-RSH-CAM, on the same lattice. The perfect cell's atoms moved by up to 0.01 Å, which gained 0.03 eV, and the defect's structures were given the same moves beforehand. The valence-band top and the gap of 7.08 eV are DD-RSH-CAM's by our DFT code for the crystal's own cell, whose atoms were relaxed likewise, but on a k-mesh and with its symmetry kept. That hardly changed the gap. DD-RSH-CAM's share of exact exchange falls from 100% at short range to 27% at long range, which is the inverse of the crystal's electronic permittivity, and is half way between at 0.3 Å.", "The study in r²SCAN has these doubts. At a charge of −4, but for the move of the conduction-band bottom to HSE06's, electrons are bound hardly more deeply than in the perfect crystal, if at all, and may lie on the host. So that charge isn't counted. Whether a charge more negative than −2 is stable isn't known, since that turns on an energy that this method can't give. The hybrid started only from what was supplied, and from that study's structures, so a level beside a charge of −4 isn't settled here either.", "At each structure's end our DFT code searched for a lower electronic state, with the net spin free. The atoms were held in that search, so it can miss a state that is lower only once they have moved. For the states that count it found none more than 0.03 eV lower.", "Last, this hybrid relaxed the defect straight from each supplied structure. At −3 and −4 that gave the state that counts, whose gain on relaxing is from there.", "With r²SCAN, VASP also relaxed the states that are stable or nearly so in a larger supercell, of 160 atoms whose images lie 15.0 Å apart, and corrected them likewise. That changed their energies by +0.01 eV at +2, +0.01 eV at +1, 0.00 eV at 0, −0.02 eV at −1, −0.09 eV at −2, −0.18 eV at −3 and −0.20 eV at −4. DD-RSH-CAM wasn't run in that cell, and its energies at those charges are given the same changes. Any other charge takes the change of the nearest one that was repeated.", "As the Fermi level rises through the gap, the defect's charge seems to go from +2 to 0, then −2, then −4. (+2/0) lies 2.92 eV above the valence-band top and 4.16 eV below the conduction-band bottom. It takes more than one electron at once (negative U), and there the charge +1 lies 0.21 eV higher. (0/−2) lies 5.67 eV above the valence-band top and 1.41 eV below the conduction-band bottom. It takes more than one electron at once, but there the charge −1 lies 0.09 eV higher, so near that a negative U isn't shown. (−2/−4) isn't settled, and came out 6.33 eV above the valence-band top and 0.75 eV below the conduction-band bottom. It takes more than one electron at once (negative U), and there the charge −3 lies 0.13 eV higher.", "Counting from the valence-band top, the study from r²SCAN's energies, in HSE06's gap of 5.7 eV, has (+2/0) at 1.75 eV; (0/−2) at 4.74 eV; (−2/−4) at 5.38 eV. That puts (+2/0) 3.91 eV, (0/−2) 0.91 eV and (−2/−4) 0.27 eV below HSE06's conduction-band bottom. Not all of that study's levels are settled.", "At a charge of +2, it has 6 O at 2.10 Å, where Y had 6 O at 2.28 Å. At a charge of 0, it has 6 O at 2.35 Å, where Y had 6 O at 2.28 Å. At a charge of −2, it has 3 O at 2.32 Å, where Y had 6 O at 2.28 Å (of which 3 O are now 3.07 Å away), and lies 0.8 Å off the site. At a charge of −4, it has 2 O at 2.38 to 2.48 Å, where Y had 6 O at 2.28 Å (of which 4 O are now 3.25 to 3.47 Å away), and lies 1.0 Å off the site, and one O atom has moved 1.0 Å away from the defect's site.", "The defect's own relaxation in DD-RSH-CAM gained 0.11 eV at +2, 0.02 eV at +1, 0.01 eV at 0, 0.01 eV at −1, 0.04 eV at −2, 0.03 eV at −3 and 0.04 eV at −4.", "The following capture's numbers are only for information, and aren't settled, since one of its two states isn't counted as stable. At a charge of +2 the defect can capture an electron from the conduction-band bottom, which frees 3.95 eV. The atoms then move, by 1.7 amu^½ Å in mass-weighted distance, and give 1.44 eV to phonons, so the emission peaks at 2.51 eV. Of that relaxation, 0.34 eV is the correction for the cell's size, mostly for the ions' polarisation beyond it. The motion and its forces are only those within the cell. By the forces that set off that motion, the phonons' mean energy is 70 meV, and so the Huang–Rhys factor is 21. That makes the band 0.75 eV wide at half its height in the cold, and 0.80 eV at 300 K. The two states' parabolas cross 1.1 eV up, which is the classical barrier to capture without light. Any error in DD-RSH-CAM's gap passes into these energies. This capture is at the level (+2/+1), 3.13 eV above the valence-band top and 3.95 eV below the conduction-band bottom. That isn't among the levels above, since the state at a charge of +1 misses being stable by 0.21 eV where it comes nearest. In that state, with one unpaired electron and 92% of the atoms' spin on one Bi and six O, it has 6 O at 2.24 Å, where Y had 6 O at 2.28 Å.", "Spin–orbit coupling is left out, and could move a level in the 6p shell of Bi by half an eV or more, though hardly one in its 6s shell. The study stops at a charge of −4, though the defect may have room for more electrons. So a level may be missing where the Fermi level is high.", "In our tests on oxides of Zn, Cd or main-group metals, DD-RSH-CAM's gap was usually wider than the measured one, in nine of them by 0.7 eV on average. So this gap may be too wide, and levels may lie nearer one edge or both than is given."]}, "run_times": ["HSE06 single point, with a search for lower states, in our DFT code (80 atoms): 388 s on 8 vCPUs (AMD EPYC).", "HSE06 relaxation, with a search for lower states, in our DFT code, 3 runs (80 atoms): 232 to 760 s each on 8 vCPUs (AMD EPYC).", "HSE06 band edges of the host in our DFT code (40 atoms): 54 s on 16 vCPUs (AMD EPYC).", "HSE06 relaxation of the host's own cell in our DFT code (40 atoms): 318 s on 8 vCPUs (Intel Xeon).", "HSE06 band edges of the host in our DFT code (40 atoms): 151 s on 8 vCPUs (Intel Xeon).", "HSE06 relaxation, with a search for lower states, in our DFT code, 5 runs (80 atoms): 18 to 31 s each on one H200.", "DD-RSH-CAM single point, with a search for lower states, in our DFT code (80 atoms): 528 s on 8 vCPUs (AMD EPYC).", "DD-RSH-CAM relaxation, with a search for lower states, in our DFT code, 3 runs (80 atoms): 414 to 1,073 s each on 8 vCPUs (AMD EPYC).", "DD-RSH-CAM band edges of the host in our DFT code (40 atoms): 93 s on 16 vCPUs (AMD EPYC).", "DD-RSH-CAM relaxation of the host's own cell in our DFT code (40 atoms): 278 s on 8 vCPUs (AMD EPYC).", "DD-RSH-CAM band edges of the host in our DFT code (40 atoms): 675 s on 8 vCPUs (Intel Xeon).", "DD-RSH-CAM relaxation, with a search for lower states, in our DFT code, 5 runs (80 atoms): 29 to 49 s each on one H200.", "HSE06 single point, with a search for lower states, in our DFT code (80 atoms): 15 s on one H200.", "DD-RSH-CAM single point, with a search for lower states, in our DFT code (80 atoms): 25 s on one H200.", "HSE06 single point of a reference in our DFT code, 2 runs (2 atoms): 30 to 32 s each on 8 vCPUs (AMD EPYC).", "r²SCAN single point, with a search for lower states, in our DFT code, 5 runs (80 atoms): 51 to 112 s each on 8 vCPUs (AMD EPYC, Intel Xeon).", "r²SCAN single point of a reference in our DFT code, 2 runs (2 atoms): 5 to 11 s each on 8 vCPUs (AMD EPYC, Intel Xeon).", "G₀W₀ of the host in our DFT code (40 atoms): 73 s on 16 vCPUs (Intel Xeon).", "G₀W₀ of a doped supercell in our DFT code, 3 runs (80 atoms): 148 to 240 s each on 16 vCPUs (AMD EPYC, Intel Xeon)."]}